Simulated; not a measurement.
{"formula": "Ba3(BO3)As", "space_group": "P6_3/mmc", "property": "point defect", "of": {"defect": "F on O's site"}, "method": {"name": "r²SCAN supercell at one k-point, searched from several starting structures in PBEsol, relaxed in VASP, given its energies by single points in our DFT code, corrected for its size, and set against HSE06's band edges", "program": "VASP 6.6.1 for the supercells' structures, with our DFT code for their energies, our DFT code for the band edges and the permittivity, and pydefect 0.10.1 for the correction", "known_error": "Twenty donors' levels were 0.15 eV from measured ones on average, but the seven deeper than 0.1 eV were 0.4 off and the worst 1.4; formation energies were 0.5 eV off for Schottky and Frenkel pairs, nearly all in halides, and a like calculation of neutral oxygen vacancies was 0.8 eV off. All those tests but the oxygen vacancies' had VASP's energies for the supercells, and not our DFT code's. The cells weren't relaxed again in our DFT code, which would usually change the energies only slightly."}, "notes": ["Charges from +1 to −1 were calculated, in a supercell of 48 atoms whose images lie 9.6 Å apart. There, at one mean-value k-point, away from Γ, VASP relaxed eight defect structures with PBEsol, and then, with r²SCAN, the best at each charge that the defect held. A relaxation stops, often at its first step in the second functional, once it is predicted to gain under 4 meV more in the first or 8 meV in the second, and that gain is counted. One that runs out of steps may have up to 50 meV left. The size correction (after Kumagai and Oba) uses a static permittivity of 13.6 to 15.2 by axis.", "F₂ and O₂ are taken as no richer than at 1000 K and 1 bar, and all else is at 0 K.", "Only the nearest neighbours are listed, so longer bonds may be left out.", "The remaining notes are on the crystal's structure and ground state.", "The gap in r²SCAN is typically 20 to 30% too narrow, by our tests."], "structure": {"cell": {"a": 5.534, "c": 13.914}, "sites": [["Ba", "2b", 0, 0, 0.25], ["Ba", "4f", "1/3", "2/3", 0.6021], ["B", "2c", "1/3", "2/3", 0.25], ["As", "2a", 0, 0, 0], ["O", "6h", 0.4782, 0.9564, 0.25]], "relaxed_in": "r²SCAN", "starting_structure": "a measured one from the Crystallography Open Database"}, "values": {"host_band_gap_eV": 2.29, "stable_charges": [1, -1], "transition_levels": [{"charges": "+1/-1", "above_valence_band_eV": 1.93, "below_conduction_band_eV": 0.37}], "formation_energy_with_fermi_level_at_valence_band_top_eV": {"+1": 0.25, "-1": 4.11}, "formation_energy_with_fermi_level_in_mid_gap_eV": 1.4, "growth_for_these_energies": {"favours_the_defect": "most", "chemical_potentials_from_elements_at_0_K_eV": {"F": -5.68, "O": -4.93}, "in_equilibrium_with": ["solid Ba₃As₂ (structure by analogy)", "solid Ba₅As₄ (structure by analogy)", "solid BaB₆ from the Materials Project", "solid BaF₂ from the Materials Project"]}}, "ground_state": {"method": "r²SCAN", "program": "our DFT code", "energy_above_hull_meV_per_atom": 0, "magnetic_order": "none"}, "notes_on_the_results": {"notes": ["Aligned by the mean electrostatic potential, HSE06's valence-band top lies 0.30 eV below r²SCAN's, and its conduction-band bottom 0.20 eV above r²SCAN's, whose gap is 1.80 eV with the supercell's settings. Unless it is said below, a deep level stays put while those edges move, so its depth changes by that edge's shift.", "The formation energies and levels are from single points in our DFT code with r²SCAN, at the same k-point, on the structures that VASP relaxed: the perfect cell's and the defect's at charges of +1 and −1. The elements' energies are our DFT code's too, as the chemical potentials are. The structures, the spins and the orbitals that decide which states count are VASP's. So are r²SCAN's own gap and band edges above.", "The level (+1/−1) takes more than one electron at once (negative U), and there the charge 0 lies 0.30 eV higher by a hydrogen-like estimate.", "At a charge of +1, it has 1 B at 1.49 Å, where O had 1 B at 1.39 Å. At a charge of −1, it has 1 B at 2.41 Å, 4 Ba at 2.49 to 2.75 Å and 4 O at 2.79 to 2.85 Å, where O had 1 B at 1.39 Å, 2 O at 2.40 Å and 3 Ba at 2.74 to 2.77 Å, and lies 0.5 Å off the site, and one B atom has moved 0.8 Å away from the defect's site."]}, "run_times": {"this_property": ["Our DFT code, r²SCAN single point, 4 runs: from 8 s (16 atoms, 32 k-points) to 20 s (48 atoms, 1 k-point, charged cell) on 4 vCPUs, summing to 60 s.", "Our DFT code, HSE06 single point with band energies (16 atoms, 32 k-points, bands at 1 k-point): 52 s on 16 vCPUs (AMD EPYC).", "Our DFT code, r²SCAN single point with band energies (16 atoms, 81 k-points, bands at 4 k-points): 14 s on 4 vCPUs (AMD EPYC).", "Our DFT code, r²SCAN DFPT Γ-point phonons, permittivity and Born charges with their ground state (16 atoms, 50 k-points, further k-points of its own for the field's response): 59 s on 16 vCPUs (AMD EPYC).", "pydefect, finite-size charge corrections, 7 runs: 2 s each on 4 vCPUs (AMD EPYC), summing to 14 s.", "Its runs, timed or not, include those on the perfect crystal, and any on an element, but not those behind its hull of competing phases."]}}